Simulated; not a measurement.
{"reaction": "P(NHMe)3 → PH(NHMe)2 + HN=CH2", "what": "β-Hydride elimination from NHMe in tris(methylamino)phosphine, in the gas", "ligands": {"NHMe": "methylamido"}, "about": "Each species is calculated as one uncharged molecule in vacuum, in its lowest form found, whatever its form in a real solid, liquid or vapour. Molecules are chosen to fill series, and some have never been made.", "series": ["β-Hydride elimination from NHMe in M(NHMe)3, in the gas", "β-Hydride elimination from X in PX3, in the gas"], "method": {"program": "The DFT code, in Gaussian basis sets, with all electrons and scalar relativity (X2C).", "structures": "Shapes, conformers and spins were searched with the learned potential OrbMol-v2. The lowest few of each spin were then relaxed in PBE0-D3(BJ), which also gave the harmonic vibrations. That used x2c-TZVPPall on C and H, and the energies' basis on other atoms.", "energies": "Single points on those structures, each with a search for lower electronic states, in x2c-TZVPPall (quadruple zeta from K on) with added diffuse functions, and with no counterpoise correction. Open shells are unrestricted, and so is a singlet where that lowers it. Each species has the spin that is lowest in ωB97M-V, which is the main method. ωB97M(2) is a double hybrid.", "CCSD(T)": "On restricted Hartree–Fock orbitals, in x2c-TZVPPall, plus MP2's change on going to x2c-QZVPPall with added diffuse functions. Hf to Hg instead have cc-pwCVTZ-PP and cc-pwCVQZ-PP, with core potentials. The valence is correlated, with any shells just under it, and the rest is frozen. It isn't extrapolated to a complete basis.", "thermal_terms": "An ideal gas at 1 bar, of rigid rotors with PBE0-D3(BJ)'s unscaled harmonic vibrations. The entropy of modes under about 100 cm⁻¹ is damped by Grimme's formula. Only one conformer counts, so entropies and free energies of floppy molecules are rough. All the methods share these terms, and the spin–orbit shift.", "charges_and_bond_orders": "Intrinsic charges and spin populations come from the DFT code's own form of intrinsic atomic orbitals, and bond orders are Wiberg–Mayer indices in similar orbitals.", "spin_orbit_coupling": "Only degenerate radicals' first-order lowering is counted, from their PBE0 orbitals, or for a free atom from the DFT code's built-in PBE atom."}, "check_against_measurements": "This kind of step is unchecked, as the check had no such case. On 16 measured enthalpies of reductive elimination (of H2, CH4, SiH4 or a halogen, mostly from groups 13 and 14), ωB97M-V is off by a mean of 11 kJ/mol (3.7%), and passes the marks that were set beforehand.", "check_of_the_search": "Of 139 random reactions that were searched again, with 2.5 times the effort and other random starts, 0 of 263 species and 2 of 32 saddles came out over 4 kJ/mol lower. The largest fall in a barrier was 41 kJ/mol (13%). The reaction enthalpies moved by a mean of 0.1 kJ/mol (0.04%). That leaves out 1 whose repeat hadn't ended.", "products_less_reactants": {"enthalpy_at_298_K_kJ_per_mol": {"ωB97M-V": 129.6, "PBE0-D3(BJ)": 138.8, "r²SCAN-D4": 134.0, "ωB97M(2)": 129.9, "CCSD(T)": 124.1}, "agreement": "The 5 values agree on its sign. They span 15 kJ/mol, or 11% of ωB97M-V's.", "its_parts_kJ_per_mol": {"ωB97M-V electronic energy": 143.5, "spin–orbit shift": 0.0, "PBE0-D3(BJ) zero-point energy": -16.2, "heating to 298 K": 2.3}, "PBE0-D3(BJ)_entropy_at_298_K_J_per_mol_K": 161, "ωB97M-V_Gibbs_energy_at_1_bar_kJ_per_mol": {"298 K": 82, "500 K": 48, "700 K": 15}, "D3(BJ)_dispersion's_part_of_PBE0's_value_kJ_per_mol": 10.4}, "barrier": {"path": "One step, in the reactant's spin, in which a hydrogen moves from the ligand's β carbon to the centre, through a four-membered ring. No other mechanism was searched, and one may be faster.", "search": "It's the lowest found in 32 tries with the learned potential OrbMol-v2, refined in PBE0-D3(BJ). Only the potential's own saddle, which lies close by, was followed downhill to both sides.", "check_against_measurements": "This reaction counts as unchecked, as the check had too few cases like it. A check on 9 measured activation energies (of β-hydride elimination from alkyls of B, Al and Ga, and of the decay of SiH4, Si2H6 and GeH4) missed its marks, as only 5 gave a saddle in PBE0. With ωB97M-V added for such saddles, 9 of the same cases give one, and ωB97M-V is off by a mean of 10 kJ/mol (6.3%), and most on Si2H6, whose saddle lies under its products. Its changes between like molecules are 83% off, and too few are clear for a verdict.", "from_the_separate_reactants_to_the_saddle_without_tunnelling": {"enthalpy_at_298_K_kJ_per_mol": {"ωB97M-V": 281.1, "PBE0-D3(BJ)": 258.6, "r²SCAN-D4": 248.1, "ωB97M(2)": 280.5, "CCSD(T)": 273.9}, "agreement": "The 5 values agree on its sign. They span 33 kJ/mol, or 12% of ωB97M-V's.", "its_parts_kJ_per_mol": {"ωB97M-V electronic energy": 296.6, "spin–orbit shift": 0.0, "PBE0-D3(BJ) zero-point energy": -14.6, "heating to 298 K": -0.8}, "PBE0-D3(BJ)_entropy_at_298_K_J_per_mol_K": -7, "ωB97M-V_Gibbs_energy_at_1_bar_kJ_per_mol": {"298 K": 283, "500 K": 284, "700 K": 285}, "D3(BJ)_dispersion's_part_of_PBE0's_value_kJ_per_mol": -0.5}, "saddle_in_PBE0-D3(BJ)": {"imaginary_wavenumber_cm⁻¹": 791, "breaking": [{"bond": "C–H", "length_Å": 2.038, "order": 0.12}, {"bond": "P–N", "length_Å": 1.627, "order": 0.95}], "forming": [{"bond": "P–H", "length_Å": 1.448, "order": 0.72}], "moving_hydrogen's_intrinsic_charge_e": 0.01, "centre's_intrinsic_charge_e": 1.35, "atoms_Å": "P 0.000 0.000 0.000; C -2.450 0.509 1.095; N -1.447 -0.474 0.737; H -3.204 0.652 0.314; H -1.965 1.471 1.264; H -2.958 0.221 2.018; H -1.815 -1.350 0.400; C 1.910 1.365 0.256; N 0.699 1.103 0.971; H 0.622 0.634 -1.144; H 2.748 0.720 0.512; H 2.159 2.417 0.148; H 0.526 1.225 1.957; C 1.779 -1.821 -0.988; N 0.641 -1.529 -0.139; H 1.767 -1.151 -1.846; H 1.716 -2.846 -1.356; H 2.736 -1.680 -0.478; H 0.583 -2.091 0.697"}}, "rates": {"method": "Transition-state theory for this one path, with no tunnelling or recrossing. It's capped where the step or its reverse would outrun the collisions of hard spheres 5 Å across. It's the forward rate alone, in the high-pressure limit, so a small molecule at a reactor's pressure can be far slower, and a surface far faster. The rates aren't checked against measurements, and an error of 10 kJ/mol changes one 8-fold at 300 °C. The methods share their entropies, whose error can be tenfold too, and isn't in the spread.", "200 °C": {"log10_of_the_rate_per_s": {"ωB97M-V": -18.4, "PBE0-D3(BJ)": -15.9, "r²SCAN-D4": -14.7, "ωB97M(2)": -18.3, "CCSD(T)": -17.6}, "spread_across_methods_in_powers_of_ten": 3.7, "in_ωB97M-V": {"set_by": "the saddle", "ΔH_kJ_per_mol": 281, "log10_of_the_prefactor_of_exp(−ΔH/RT)_per_s": 12.7}}, "300 °C": {"log10_of_the_rate_per_s": {"ωB97M-V": -12.8, "PBE0-D3(BJ)": -10.8, "r²SCAN-D4": -9.8, "ωB97M(2)": -12.8, "CCSD(T)": -12.2}, "spread_across_methods_in_powers_of_ten": 3.0, "in_ωB97M-V": {"set_by": "the saddle", "ΔH_kJ_per_mol": 281, "log10_of_the_prefactor_of_exp(−ΔH/RT)_per_s": 12.8}}, "400 °C": {"log10_of_the_rate_per_s": {"ωB97M-V": -8.9, "PBE0-D3(BJ)": -7.2, "r²SCAN-D4": -6.4, "ωB97M(2)": -8.9, "CCSD(T)": -8.4}, "spread_across_methods_in_powers_of_ten": 2.6, "in_ωB97M-V": {"set_by": "the saddle", "ΔH_kJ_per_mol": 281, "log10_of_the_prefactor_of_exp(−ΔH/RT)_per_s": 12.9}}}, "species": [{"species": "P(NHMe)3", "name": "tris(methylamino)phosphine", "formula": "C3H12N3P", "spin": "singlet", "starts_relaxed": {"by the learned potential": 32, "by DFT, until clearly higher": 3}, "in_PBE0-D3(BJ)": {"bonds_to_the_centre": [{"ligand": "NHMe", "count": 1, "distances_Å": {"P–N": 1.725}, "bond_order": 0.86, "relaxed_force_constant_N_per_m": 348, "ligand's_intrinsic_charge_e": -0.31}, {"ligand": "NHMe", "count": 2, "distances_Å": {"P–N": 1.691}, "bond_order": 0.93, "relaxed_force_constant_N_per_m": 361, "ligand's_intrinsic_charge_e": -0.3}], "angles_degrees": {"N–P–N": [93, 97, 110]}, "centre's_charge_e": {"intrinsic": 0.94, "Bader": 2.1}, "dipole_moment_D": 1.41, "highest_filled_level_eV": -5.85, "orbital_gap_eV": 5.63, "zero_point_energy_kJ_per_mol": 435.5, "entropy_at_298_K_J_per_mol_K": 416, "strongest_harmonic_infrared_bands_[cm⁻¹,km/mol]": [[590, 116], [650, 106], [1127, 214], [2998, 175], [3008, 85]], "atoms_Å": "P 0.000 0.000 0.000; C -2.427 0.018 1.203; N -1.217 -0.749 0.966; H -2.986 0.264 0.291; H -2.166 0.955 1.696; H -3.087 -0.538 1.872; H -1.419 -1.665 0.592; C 0.893 0.927 2.471; N 0.462 1.185 1.115; H 0.724 1.802 3.102; H 1.952 0.652 2.544; H 0.300 0.107 2.876; H 0.847 2.011 0.689; C 2.247 -1.358 -0.693; N 1.037 -1.339 0.099; H 2.035 -0.927 -1.674; H 2.585 -2.385 -0.849; H 3.075 -0.789 -0.253; H 1.137 -1.749 1.018"}}, {"species": "PH(NHMe)2", "name": "bis(methylamino)phosphine", "formula": "C2H9N2P", "spin": "singlet", "starts_relaxed": {"by the learned potential": 32, "by DFT, until clearly higher": 2}, "in_PBE0-D3(BJ)": {"bonds_to_the_centre": [{"ligand": "H", "count": 1, "distances_Å": {"P–H": 1.422}, "bond_order": 0.91, "relaxed_force_constant_N_per_m": 319, "ligand's_intrinsic_charge_e": -0.07}, {"ligand": "NHMe", "count": 2, "distances_Å": {"P–N": 1.692}, "bond_order": 0.94, "relaxed_force_constant_N_per_m": 385, "ligand's_intrinsic_charge_e": -0.29}], "angles_degrees": {"H–P–N": [95], "N–P–N": [113]}, "centre's_charge_e": {"intrinsic": 0.66, "Bader": 1.96}, "dipole_moment_D": 2.28, "highest_filled_level_eV": -6.52, "orbital_gap_eV": 6.26, "zero_point_energy_kJ_per_mol": 314.1, "entropy_at_298_K_J_per_mol_K": 350, "strongest_harmonic_infrared_bands_[cm⁻¹,km/mol]": [[441, 135], [770, 100], [1157, 93], [2363, 76], [3012, 132]], "atoms_Å": "P 0.000 0.000 0.000; H 0.666 0.181 -1.243; C -0.966 -2.124 -1.559; N -1.177 -1.041 -0.626; H -1.882 -2.337 -2.115; H -0.204 -1.825 -2.282; H -0.631 -3.055 -1.086; H -1.995 -1.138 -0.048; C 2.082 -1.874 0.117; N 1.285 -0.832 0.722; H 1.614 -2.865 0.151; H 3.058 -1.943 0.604; H 2.255 -1.624 -0.932; H 1.240 -0.870 1.727"}}, {"species": "HN=CH2", "name": "methanimine", "formula": "CH3N", "smiles": "C=N", "spin": "singlet"}], "run_times": ["search over shapes, conformers and spins, with the learned potential OrbMol-v2, 3 runs (5 to 19 atoms): 16 to 88 s each on 4 vCPUs (AMD EPYC).", "PBE0-D3(BJ) relaxations and vibrations, in the DFT code (19 atoms): 122 s on 8 vCPUs (AMD EPYC).", "single points in four functionals, with PBE0's charges and bond orders, in the DFT code, 2 runs (19 atoms): 84 to 109 s each on 8 vCPUs (AMD EPYC).", "PBE0-D3(BJ) relaxations and vibrations, in the DFT code, 2 runs (5 to 14 atoms): 31 to 92 s each on 4 vCPUs (AMD EPYC).", "single points in four functionals, with PBE0's charges and bond orders, in the DFT code, 2 runs (5 to 14 atoms): 21 to 67 s each on 4 vCPUs (AMD EPYC).", "CCSD(T) in a triple-zeta basis, and MP2 in a quadruple-zeta one, in the DFT code, 3 runs (14 to 19 atoms): 55 to 237 s each on 16 vCPUs (AMD EPYC).", "CCSD(T) in a triple-zeta basis, and MP2 in a quadruple-zeta one, in the DFT code (5 atoms): 10 s on 4 vCPUs (AMD EPYC).", "search for the saddle point, with the learned potential OrbMol-v2 (19 atoms): 417 s on 4 vCPUs (AMD EPYC).", "PBE0-D3(BJ) saddle search and vibrations, in the DFT code (19 atoms): 106 s on 8 vCPUs (Intel Xeon)."]}